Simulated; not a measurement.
{"formula": "Ba2AgAu2", "space_group": "C2/m", "property": "relaxed structure and formation energy", "method": {"name": "r²SCAN", "program": "dft", "known_error": "On alloys and other crystals with few anions or none in our tests, it missed measured formation enthalpies by 0.05 eV per atom and volumes by 1.5% on average. Its competing phases and elements may have used any of our builds. Put on one zero, their energies agreed within 0.13 meV per atom in nine of ten, but about one magnetic run in fifty ended in another state."}, "notes": ["A learned potential took the relaxation's first steps, and DFT finished it. No distortion of lower symmetry was looked for, except any that an order of spins or orbitals brings, so the crystal may be unstable against one.", "The values with spin–orbit coupling rest on a further run, with no atom moved. All the others leave it out.", "The hull is built from a list of measured and predicted phases of these elements, in the same method. Most of those were relaxed by a learned potential and then loosely by DFT, which in a few left the potential's cell as it was.", "In our tests the cohesive energies of 22 transition metals missed by 0.4 eV per atom on average, and a compound carries its elements' errors in proportion.", "The states at the Fermi level are averaged over about 0.1 eV.", "A label such as Ba1 counts that element's sites, in the structure's order.", "The formation energy is relative to bcc Ba, fcc Ag and fcc Au.", "Our list of phases has no other structure of this formula, so none was compared."], "structure": {"cell": {"a": 11.983, "b": 4.739, "c": 12.407, "beta": 118.12}, "sites": [["Ba", "4i", 0.0866, 0, 0.3944], ["Ba", "4i", 0.3113, 0, 0.8589], ["Ag", "4i", 0.4123, 0, 0.1799], ["Au", "4i", 0.0516, 0, 0.918], ["Au", "4i", 0.3712, 0, 0.388]], "relaxed_in": "r²SCAN", "before_relaxation": {"source": "a calculated one from the Alexandria database", "space_group": "C2/m", "cell": {"a": 12.119, "b": 4.786, "c": 12.542, "beta": 118.46}, "sites": [["Ba", "4i", 0.086, 0, 0.3942], ["Ba", "4i", 0.3117, 0, 0.8574], ["Ag", "4i", 0.41, 0, 0.1786], ["Au", "4i", 0.0529, 0, 0.9194], ["Au", "4i", 0.3697, 0, 0.3879]]}}, "values": {"formation_energy_eV_per_atom": -0.649, "energy_above_hull_meV_per_atom": 14, "cohesive_energy_eV_per_atom": 3.41, "band_gap_eV": 0.0, "states_at_fermi_level_per_eV_per_atom": 0.5, "unenhanced_sommerfeld_coefficient_mJ_per_K2_per_mol_of_atoms": 1.19, "density_g_per_cm3": 8.3, "volume_Å3_per_atom": 31.07, "magnetic_order": "none", "formation_energy_with_spin_orbit_eV_per_atom": -0.642, "band_gap_with_spin_orbit_eV": 0.0, "states_at_fermi_level_with_spin_orbit_per_eV_per_atom": 0.51, "dimensions_of_bonding": 3, "is_polar": false, "nearest_neighbours_Å": {"Ag–Au": 2.79, "Ba–Au": 3.42}, "neighbours": {"Ba1": "6 Au (1 at 3.42, 3 at 3.45 and 2 at 3.48 Å), 2 Ag at 3.44 Å and 4 Ba (1 at 4.04, 2 at 4.26 and 1 at 4.30 Å)", "Ba2": "7 Au at 3.42 to 3.67 Å and 4 Ag (2 at 3.44, 1 at 3.57 and 1 at 3.58 Å)", "Ag": "3 Au (2 at 2.79 and 1 at 2.85 Å) and 6 Ba (4 at 3.44, 1 at 3.57 and 1 at 3.58 Å)", "Au1": "2 Ag at 2.79 Å, 1 Au at 2.84 Å and 6 Ba (3 at 3.42, 1 at 3.52 and 2 at 3.53 Å)", "Au2": "1 Ag at 2.85 Å, 1 Au at 3.03 Å (Ag–Au–Au 107°) and 7 Ba (3 at 3.45, 2 at 3.48 and 2 at 3.67 Å)"}, "lowest_mixture_of_other_formulas": [{"formula": "BaAgAu", "space_group": "P-6m2", "share_of_atoms": 0.6, "formation_energy_eV_per_atom": -0.58, "structure_is_from": "OQMD"}, {"formula": "BaAu", "space_group": "Pnma", "share_of_atoms": 0.4, "formation_energy_eV_per_atom": -0.789, "structure_is_from": "the Materials Project"}], "energy_above_that_mixture_meV_per_atom": 14}, "notes_on_the_results": {"notes": ["The relaxed crystal is itself among the listed phases, one from Alexandria.", "No lower state came from starting with parallel spins."]}, "run_times": {"relaxation_and_ground_state": ["The learned potential PET-MAD, first guess at the structure, which DFT may not use (10 atoms): 14 s on 4 vCPUs (AMD EPYC).", "r²SCAN single point, 2 runs (10 atoms): 20 s (120 k-points, light settings) and 23 s (40 k-points, spin-polarised) on 4 vCPUs (AMD EPYC).", "r²SCAN single point, 3 runs (10 atoms): from 9 s (120 k-points, spin-polarised, light settings) to 14 s (405 k-points) on 16 vCPUs (AMD EPYC), summing to 37 s.", "r²SCAN relaxation (10 atoms, 128 k-points, 4 steps): 14 s on 16 vCPUs (AMD EPYC).", "r²SCAN single point with band energies (10 atoms, 196 k-points, bands at 241 k-points): 30 s on 16 vCPUs (AMD EPYC).", "r²SCAN single point with density of states (10 atoms, 64 k-points, 512-point k-mesh for the density of states): 20 s on 16 vCPUs (AMD EPYC).", "r²SCAN+SOC single point with density of states (10 atoms, 64 k-points, 512-point k-mesh for the density of states): 38 s on 16 vCPUs (AMD EPYC).", "Together these used 41 vCPU-minutes."]}}